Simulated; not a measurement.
{"conductor": "Rh (fcc)", "boundary": "Σ29 (520)[001] symmetric tilt boundary", "disorientation_deg": 43.6, "series": ["The resistance of grain boundaries in Rh (fcc): symmetric tilt about [001]", "The resistance of the Σ29 (520)[001] symmetric tilt boundary in cubic conductors"], "method": "Landauer transmission at zero bias between two semi-infinite perfect crystals, from plane-wave PAW DFT in our DFT code, in r²SCAN, PBEsol and LAK (the meta-GGA of Lebeda, Aschebrock and Kümmel), all on one structure. The junction's potential comes from a slab of 136 atoms, with about 15 Å or more of each crystal, k-points that span 38 Å or more, a Gaussian smearing of 0.1 eV and no search for lower electronic states. The program then solved that slab again with Fermi–Dirac occupations at 300 K, on k-points that it chose for an error of 1% in the resistance (253 inequivalent ones in r²SCAN, where the table of runs counts the first run's). Each crystal's potential comes from a bulk run of its own. The plane waves fade out smoothly around 450 eV in r²SCAN, 360 eV in PBEsol and 570 eV in LAK. The conductance per area, G, is averaged over the electrons' energies at 300 K, with the atoms at rest, and is summed over 317 inequivalent k-points in r²SCAN, which the program refined. With G₁ and G₂ the perfect crystals' ballistic conductances, the specific resistance is 1/G − (1/G₁ + 1/G₂)/2, a formula that takes the arriving electrons' directions to be randomised. 1 fΩ m² is 10⁻¹⁵ Ω m².", "structure_found_by": "The clean boundary is flat, ordered and at 0 K. 2,562 trials on interatomic potentials, ranked by the learned potential PET-MAD, proposed its forms. r²SCAN relaxed the best in a periodic bicrystal, whose boundaries are about 12 Å apart, and this is the lowest that ended soundly, or the simplest that ties with it. It was then set between two perfect crystals at r²SCAN's lattice, which were held at the offset of that bicrystal's grains, and r²SCAN relaxed the 18 Å between them again, in a slab with about 7 Å or more of each.", "tests": "On 15 ordered grain boundaries in 11 conductors, 25 Å of each crystal in the slab changed the resistance by at most 0.5%. Relaxing a region about 10 Å thicker around each of those boundaries changed its resistance by at most 2%. As a second code, SIESTA with TBtrans repeated 200 of our smaller ordered boundaries in PBEsol, on the same structures and by the same formula. Of those, 95 had a guest, and 183 were drawn at random. It gave no result on 2 more. Our DFT code's whole resistance differed from SIESTA's by a median 1.3%, and by at most 20%.", "lab_check": "This method missed its lab check. As a share of what measured polycrystals show for each boundary crossed, which is itself uncertain by up to twofold, the median resistance of clean coincidence boundaries was about 90% in Al, 20% in Cu and 20% in Ni. Against less certain measurements it was about 50% in Au and 80% in Mo. Aluminium's coherent twin resisted 9 times as much as in its one measurement, in each of two programs. Earlier studies by this method missed too, as real boundaries in bulk metals resisted more than the calculated ones.", "doubts": ["Some of these results are doubtful; see the notes after them."], "results": {"r²SCAN": {"specific_resistance_fOhm_m2": 0.474, "conductance_per_fOhm_m2": 1.114, "perfect_crystal's_ballistic_conductance_per_fOhm_m2": 2.36, "percent_of_channels_reflected": 52.8, "program's_estimate_of_the_k_sum's_error_in_the_conductance_percent": 0.7}, "PBEsol": {"specific_resistance_fOhm_m2": 0.484, "conductance_per_fOhm_m2": 1.098, "perfect_crystal's_ballistic_conductance_per_fOhm_m2": 2.34, "percent_of_channels_reflected": 53.1, "program's_estimate_of_the_k_sum's_error_in_the_conductance_percent": 0.8}, "LAK": {"specific_resistance_fOhm_m2": 0.46, "conductance_per_fOhm_m2": 1.136, "perfect_crystal's_ballistic_conductance_per_fOhm_m2": 2.38, "percent_of_channels_reflected": 52.3, "program's_estimate_of_the_k_sum's_error_in_the_conductance_percent": 0.8}}, "range_across_methods_as_percent_of_their_mean": 5.1, "resistivity_that_one_such_boundary_across_a_line_every_10_nm_would_add_uOhm_cm": {"r²SCAN": 4.74, "PBEsol": 4.84, "LAK": 4.6}, "copper_calculated_likewise": {"boundary": "Σ29 (520)[001] symmetric tilt boundary", "specific_resistance_fOhm_m2": {"r²SCAN": 0.147, "PBEsol": 0.147, "LAK": 0.151}, "this_boundary's_over_that": {"r²SCAN": 3.2, "PBEsol": 3.3, "LAK": 3.0}}, "the_boundary": {"about": "In r²SCAN, for the clean boundary in the periodic bicrystal. A bond joins atoms within 3.24 Å. An atom is disturbed if its neighbours lie, as a root mean square, over a tenth of the shortest bond from their places in either grain.", "lattice_constants_A": [3.801, 3.801, 3.801], "energy_J_m2": 1.619, "excess_volume_A3_per_A2": 0.36, "repeat's_area_A2": 38.9, "the_boundary's_plane_is": "no mirror or glide plane", "disturbed_atoms_per_nm2": 33.4, "net_bonds_missing_per_nm2": 20.6, "shortest_distances_A": {"bicrystal": {"Rh–Rh": 2.33}, "bulk": {"Rh–Rh": 2.69}}}, "its_electrons": {"method": "r²SCAN", "percent_reflected_at_0.15_eV_below_the_Fermi_level_at_it_and_0.15_eV_above": [53, 53, 53], "least_and_most_Bader_charge_e": {"between_the_crystals": {"Rh": [-0.04, 0.03]}, "in_the_lower_crystal": {"Rh": 0.0}}}, "structure": {"repeat_in_the_plane_A": [[3.8006, 0.0, 0.0], [-1.9003, 10.2335, 0.0]], "lower_crystal": {"fills_the_heights_below_A": 3.114, "vectors_A": [[-3.8006, 0.0, 0.0], [-1.9003, -10.2335, 0.0], [1.9003, 4.2345, 0.3529]], "atoms_A": [["Rh", 0.95, 6.63, 6.113]]}, "atoms_between_A": [["Rh", 2.85, 3.465, 3.276], ["Rh", 0.95, 7.685, 3.655], ["Rh", 0.95, 1.685, 3.996], ["Rh", -0.95, 5.929, 4.357], ["Rh", 0.95, 10.15, 4.71], ["Rh", 0.95, 4.165, 5.05], ["Rh", -0.95, 8.39, 5.398], ["Rh", 2.85, 2.416, 5.722], ["Rh", 0.95, 6.63, 6.138], ["Rh", 0.95, 0.627, 6.441], ["Rh", 2.85, 4.874, 6.84], ["Rh", 0.95, 9.085, 7.192], ["Rh", 0.95, 3.105, 7.5], ["Rh", -0.95, 7.345, 7.902], ["Rh", 2.85, 1.354, 8.151], ["Rh", 0.95, 5.568, 8.611], ["Rh", -0.95, 9.799, 8.921], ["Rh", 2.85, 3.802, 9.306], ["Rh", 0.95, 8.017, 9.728], ["Rh", 0.95, 2.036, 9.968], ["Rh", -0.95, 6.24, 10.327], ["Rh", 2.85, 0.303, 10.505], ["Rh", 0.95, 4.531, 11.164], ["Rh", 2.85, 2.67, 11.621], ["Rh", -0.95, 8.435, 11.658], ["Rh", 0.95, 9.892, 12.741], ["Rh", -0.95, 5.638, 12.796], ["Rh", 0.95, 1.556, 13.129], ["Rh", 0.95, 7.43, 13.439], ["Rh", 2.85, 3.274, 13.987], ["Rh", -0.95, 9.235, 14.274], ["Rh", 0.95, 5.018, 14.532], ["Rh", 2.85, 0.808, 14.992], ["Rh", -0.95, 6.77, 15.248], ["Rh", 0.95, 2.553, 15.671], ["Rh", 0.95, 8.521, 16.002], ["Rh", 2.85, 4.335, 16.372], ["Rh", 0.95, 0.065, 16.734], ["Rh", 0.95, 6.075, 17.049], ["Rh", 2.85, 1.844, 17.426], ["Rh", -0.95, 7.824, 17.767], ["Rh", 0.95, 3.605, 18.122], ["Rh", 0.95, 9.596, 18.468], ["Rh", -0.95, 5.373, 18.838], ["Rh", 0.95, 1.129, 19.196], ["Rh", 0.95, 7.129, 19.526], ["Rh", 2.85, 2.902, 19.892], ["Rh", -0.95, 8.889, 20.233], ["Rh", 0.95, 4.661, 20.586], ["Rh", 2.85, 0.427, 20.949]], "upper_crystal": {"fills_the_heights_above_A": 21.123, "vectors_A": [[3.8006, 0.0, 0.0], [1.9003, 10.2335, 0.0], [-1.9003, -4.2345, 0.3529]], "atoms_A": [["Rh", 0.95, 3.603, 18.123]]}}, "notes_on_the_results": {"doubts": ["In the transmission's longer slab r²SCAN leaves a force of 0.10 eV/Å on a relaxed atom."]}, "run_times": ["r²SCAN relaxation between two leads, in our DFT code (90 atoms): 23 s on one H200.", "r²SCAN transmission in our DFT code (136 atoms): 1,087 s on one H200.", "PBEsol transmission in our DFT code (136 atoms): 382 s on one H200.", "LAK transmission in our DFT code (136 atoms): 2,840 s on one H200."]}